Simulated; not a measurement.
{"formula": "La3ZnSn", "space_group": "C2/m", "property": "Mössbauer parameters", "of": {"nucleus": "119Sn"}, "method": {"name": "r²SCAN", "program": "dft", "known_error": "In our tests its isomer shifts missed 27 measured ones by 0.12 mm/s on average, and its splittings were typically a quarter off, and too large for tin(II)."}, "notes": ["The parameters are for atoms at rest. Velocities are for the γ ray of 23.87 keV. The splitting has the sign of eQVzz, for the excited level's tabulated quadrupole moment Q of −132 mb (Stone, IAEA, INDC(NDS)-0833, 2021).", "The isomer shift is against CaSnO₃ or SnO₂, from the density at the nucleus by a straight line that is fitted to the measured shifts of 27 sites. How well it ranks similar crystals hasn't been tested.", "Spin–orbit coupling is left out, which can move the gradients at and beside Sn. In our tests it moved some heavy elements' by next to nothing, and Bi's in Bi₂Se₃ by over half."], "structure": {"cell": {"a": 18.809, "b": 4.767, "c": 6.935, "beta": 94.31}, "sites": [["La", "4i", 0.0028, 0, 0.2719], ["La", "4i", 0.2093, 0, 0.6151], ["La", "4i", 0.3783, 0, 0.9698], ["Zn", "4i", 0.2234, 0, 0.0882], ["Sn", "4i", 0.4027, 0, 0.4805]], "relaxed_in": "r²SCAN", "starting_structure": "a calculated one from the Alexandria database"}, "values": {"sites": {"Sn": {"isomer_shift_mm_per_s": 1.92, "quadrupole_splitting_mm_per_s": -0.73, "Vzz_1e21_V_per_m2": 8.78, "asymmetry": 0.01, "Vzz_axis": "along a"}}}, "ground_state": {"method": "r²SCAN", "program": "dft", "energy_above_hull_meV_per_atom": 89, "magnetic_order": "none"}, "notes_on_the_results": {"notes": ["By Löwdin's projections, Sn's valence shell holds 1.37 s and 3.02 p electrons, of which the p orbital along the axis of Vzz holds 0.94 electrons, and the two across it 1.04 each on average. These counts move charge from anions to cations, so they compare only between sites with like neighbours, and to about 0.03 electron. In our tests an imbalance of under 0.2 electron followed the gradient poorly. In a few test crystals an s electron was worth about +3.6 mm/s of shift, and a p electron −0.4."]}, "run_times": {"this_property": ["r²SCAN single point with electric field gradients, 2 runs (10 atoms): 26 s (756 k-points) and 42 s (1,296 k-points) on 16 vCPUs (AMD EPYC).", "r²SCAN single point (10 atoms, 288 k-points): 26 s on 16 vCPUs (AMD EPYC).", "Together these used 25 vCPU-minutes."]}}